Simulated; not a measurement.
{"formula": "Ca2GaGe3", "space_group": "Cm", "property": "electric field gradients and quadrupole couplings", "method": {"name": "r²SCAN", "program": "dft", "known_error": "In our tests on 74 crystals, 83 quadrupole couplings of various elements lay typically 10% from the measured ones, and within 25% four times in five, though small ones can be far off."}, "notes": ["The gradients are for atoms at rest. Vzz is the tensor's principal value of largest size. A coupling is the size of eQVzz/h, for the isotope's tabulated quadrupole moment Q (Stone, IAEA, INDC(NDS)-0833, 2021). A site's number counts its element's sites in the structure's order."], "caution": "Some of these results are doubtful; see the notes after them.", "values": {"sites": {"Ca1": {"Vzz_1e21_V_per_m2": 1.2, "asymmetry": 0.17, "isotope": "43Ca", "quadrupole_coupling_size_MHz": 1.19, "highest_NQR_line_MHz": 0.253}, "Ca2": {"Vzz_1e21_V_per_m2": 1.02, "asymmetry": 0.35, "isotope": "43Ca", "quadrupole_coupling_size_MHz": 1.01, "highest_NQR_line_MHz": 0.213}, "Ga": {"Vzz_1e21_V_per_m2": -4.13, "asymmetry": 0.78, "Vzz_axis": "along b", "isotope": "69Ga", "quadrupole_coupling_size_MHz": 17.1, "highest_NQR_line_MHz": 9.37}, "Ge1": {"Vzz_1e21_V_per_m2": -9.08, "asymmetry": 0.92, "isotope": "73Ge", "quadrupole_coupling_size_MHz": 43.0, "highest_NQR_line_MHz": 6.65}, "Ge2": {"Vzz_1e21_V_per_m2": 4.03, "asymmetry": 0.8, "isotope": "73Ge", "quadrupole_coupling_size_MHz": 19.1, "highest_NQR_line_MHz": 3.01}, "Ge3": {"Vzz_1e21_V_per_m2": -6.6, "asymmetry": 0.58, "isotope": "73Ge", "quadrupole_coupling_size_MHz": 31.3, "highest_NQR_line_MHz": 5.07}}}, "structure": {"cell": {"a": 11.164, "b": 4.13, "c": 7.103, "beta": 127.23}, "sites": [["Ca", "2a", 0, 0, 0], ["Ca", "2a", 0.1254, 0, 0.6327], ["Ga", "2a", 0.4024, 0, 0.2285], ["Ge", "2a", 0.3963, 0, 0.6028], ["Ge", "2a", 0.7149, 0, 0.4019], ["Ge", "2a", 0.7343, 0, 0.0374]], "relaxed_in": "r²SCAN", "starting_structure": "a calculated one from the Alexandria database"}, "ground_state": {"method": "r²SCAN", "program": "dft", "energy_above_hull_meV_per_atom": 140, "magnetic_order": "none"}, "notes_on_the_results": {"notes": ["By Löwdin's projections, Ga's p orbital along the axis of Vzz holds 0.74 electrons, and the two across it 0.71 each on average. These counts move charge from anions to cations, so they compare only between sites with like neighbours, and to about 0.03 electron. In our tests an imbalance of under 0.2 electron followed the gradient poorly.", "At Ca1, Ca2, Ge1, Ge2 and Ge3, a coarser mesh of k-points may change the gradient by up to a quarter, or by 0.04 × 10²¹ V/m² where it is small.", "Where the asymmetry is near 1, Vzz's sign and axis say little."]}, "run_times": {"this_property": ["r²SCAN single point with electric field gradients, 2 runs (6 atoms): 21 s (1,536 k-points) and 48 s (3,267 k-points) on 16 vCPUs (AMD EPYC).", "r²SCAN single point (6 atoms, 672 k-points): 54 s on 4 vCPUs (AMD EPYC).", "Together these used 22 vCPU-minutes."]}}